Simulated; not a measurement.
{"formula": "Ba2Ge2Te5", "space_group": "Pna2_1", "property": "point defect", "of": {"defect": "Br on Te's site", "site": ["Te", "4a", 0.0811, 0.7013, 0.5549]}, "method": {"name": "HSE06 supercell at one k-point, with the atoms held where r²SCAN+rVV10 left them after a search in PBEsol, and corrected for its size", "program": "VASP 6.6.1, with our DFT code for the band gap and the permittivities, and pydefect 0.10.1 for the correction"}, "notes": ["Only the nearest neighbours are listed, so longer bonds may be left out.", "The remaining notes are on the crystal's structure and ground state.", "Without spin–orbit coupling, a narrow gap in r²SCAN+rVV10 of a compound of Sb, Te, Hg or Tl can be too wide as well as too narrow."], "structure": {"cell": {"a": 13.426, "b": 9.211, "c": 9.993}, "sites": [["Ba", "4a", 0.1658, 0.1044, 0], ["Ba", "4a", 0.181, 0.0613, 0.4829], ["Ge", "4a", 0.0223, 0.3213, 0.6901], ["Ge", "4a", 0.0634, 0.5246, 0.3563], ["Te", "4a", 0.0044, 0.9545, 0.2382], ["Te", "4a", 0.0551, 0.6774, 0.9483], ["Te", "4a", 0.0811, 0.7013, 0.5549], ["Te", "4a", 0.2116, 0.3766, 0.2624], ["Te", "4a", 0.2151, 0.3441, 0.7178]], "relaxed_in": "r²SCAN+rVV10", "starting_structure": "a calculated one from the Materials Project"}, "values": {"host_band_gap_eV": 1.35, "stable_charges": [1, -1], "further_charges_may_be_stable": true, "transition_levels": [{"charges": "+1/-1", "above_valence_band_eV": 1.17, "below_conduction_band_eV": 0.18}]}, "ground_state": {"method": "r²SCAN+rVV10", "program": "our DFT code", "energy_above_hull_meV_per_atom": 0, "magnetic_order": "none"}, "notes_on_the_results": {"notes": ["Charges from +1 to −1 were calculated, in a supercell of 72 atoms whose images lie 13.6 Å apart. There, at one mean-value k-point, away from Γ, VASP relaxed 13 defect structures with PBEsol, and then, with r²SCAN+rVV10, the best at each charge that the defect held. A relaxation stops, often at its first step in the second functional, once it is predicted to gain under 4 meV more in the first or 8 meV in the second, and that gain is counted. One that runs out of steps may have up to 50 meV left. The size correction (after Kumagai and Oba) uses a static permittivity of 13.5 to 14.6 by axis. Of three sites it is on the one that is lowest at a charge of +1, by 0.22 and 0.71 eV in PBEsol. Its other charges were started only there, and on another site its levels may differ. Of the five sites that Te has, only three were calculated.", "VASP then ran HSE06 on three of the defect's structures and on the perfect cell, with the atoms held. Those are the states that were stable in r²SCAN or might become so, and the hybrid hasn't tested any other charge. The valence-band top is the perfect cell's highest level, moved by r²SCAN's step from its k-point to the true top, and the gap of 1.3 eV is HSE06's by our DFT code. These values leave out spin–orbit coupling, which narrows the ground state's gap by 0.04 eV.", "As the Fermi level rises through the gap, the defect's charge goes from +1 to −1. (+1/−1) lies 1.17 eV above the valence-band top and 0.18 eV below the conduction-band bottom. It takes more than one electron at once, but there the charge 0 lies 0.01 eV higher, so near that a negative U isn't shown.", "Counting from the valence-band top, the study from r²SCAN+rVV10's energies, in the same gap, has (+1/0) at 1.09 eV; (0/−1) at 1.13 eV.", "At a charge of +1, it has 3 Ba at 3.30 to 3.83 Å, 3 Ge at 3.77 to 4.00 Å and 3 Te at 3.83 to 3.98 Å, where Te had 3 Ge at 2.58 to 3.91 Å, 1 Ba at 3.81 Å and 2 Te at 3.83 Å, and lies 0.3 Å off the site, and one Ge atom has moved 1.3 Å away from the defect's site. At a charge of −1, it has 3 Ba at 3.31 to 3.80 Å, 1 Ge at 3.38 Å and 3 Te at 3.71 to 4.01 Å, where Te had 1 Ge at 2.58 Å, 1 Ba at 3.81 Å and 3 Te at 3.83 to 3.95 Å (of which 1 Ge is now 4.11 Å away), and lies 0.3 Å off the site, and one Ge atom has moved 1.5 Å away from the defect's site."], "on_the_method": {"known_error": "Twenty donors' levels were 0.13 eV from measured ones on average, but the eight deeper than 0.1 eV were 0.3 off and the worst 1.2."}}, "run_times": {"this_property": ["Our DFT code, r²SCAN single point (36 atoms, 8 k-points): 46 s on 4 vCPUs (AMD EPYC).", "Our DFT code, r²SCAN single point (36 atoms, 36 k-points): 34 s on 16 vCPUs (AMD EPYC).", "Our DFT code, r²SCAN single point with band energies, 4 runs (36 atoms, 8 k-points): from 39 s (bands at 14 k-points) to 1.8 min (bands at 53 k-points) on 16 vCPUs (AMD EPYC), summing to 4.3 min.", "Our DFT code, HSE06 single point with band energies (36 atoms, 4 k-points, bands at 3 k-points): 6.3 min on 32 vCPUs (Intel Xeon).", "Our DFT code, r²SCAN single point with band energies (36 atoms, 24 k-points, bands at 4 k-points): 44 s on 16 vCPUs (Intel Xeon).", "Our DFT code, r²SCAN DFPT Γ-point phonons, permittivity and Born charges with their ground state (36 atoms, 24 k-points, further k-points of its own for the field's response): 23 min on 16 vCPUs (Intel Xeon).", "pydefect, finite-size charge corrections, 14 runs: 2 to 3 s each on 4 vCPUs, summing to 34 s.", "Its runs, timed or not, include those on the perfect crystal, and the semilocal search for the defect's structures."]}}